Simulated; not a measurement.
{"formula": "LaTiNbO6", "space_group": "P-31c", "property": "spin–orbit splittings at the band edges", "method": {"name": "r²SCAN with spin–orbit coupling", "program": "dft", "known_error": "In our tests on 11 semiconductors with no atom heavier than tellurium, r²SCAN's split-off energies were typically 5% under the measured ones (in Carrier and Wei, arXiv:cond-mat/0403409), while its gaps are usually too narrow, and its spin splittings have had only one test against measurement (Sakano et al., arXiv:1205.3005)."}, "notes": ["The bands, and so the gap, were made self-consistent with spin–orbit coupling, with no atom moved.", "The crystal has an inversion, which with time reversal keeps every level twofold, so no band's spins are split.", "Coordinates of k are in the reciprocal axes of the conventional cell.", "The remaining notes are on the crystal's structure and ground state.", "In a wide-gap oxide of Ti, V, Nb, Ta, Mo or W, the gap in r²SCAN is typically 0 to 15% below the measured edge of absorption, by our tests."], "values": {"r²SCAN_gap_without_the_coupling_eV": 3.87, "r²SCAN_gap_with_the_coupling_eV": 3.86, "valence_top_at": "Γ", "conduction_bottom_at": "near k = (0.62, −0.25, 0.13)", "valence_spin_splitting_meV": 0, "valence_spin_splitting_coefficient_α_eV_Å": 0, "conduction_spin_splitting_meV": 0, "conduction_spin_splitting_coefficient_α_eV_Å": 0}, "structure": {"cell": {"a": 5.216, "c": 10.322}, "sites": [["La", "2b", 0, 0, 0], ["Ti", "2c", "1/3", "2/3", 0.25], ["Nb", "2d", "2/3", "1/3", 0.25], ["O", "12i", 0.0035, 0.3758, 0.1444]], "relaxed_in": "r²SCAN", "starting_structure": "a calculated one from the Alexandria database"}, "ground_state": {"method": "r²SCAN", "program": "dft", "energy_above_hull_meV_per_atom": 23, "magnetic_order": "none"}, "notes_on_the_results": {"notes": ["Without the coupling, neither edge is a threefold level that lies clear of the other bands, so no split-off energy is given.", "The remaining notes are on the crystal's structure and ground state.", "The crystal lies 23 meV per atom above another structure of this formula, one from the Materials Project in space group Pna2_1."]}, "run_times": {"this_property": ["r²SCAN+SOC single point with band energies (18 atoms, 48 k-points, with a search for the band edges over many further k-points): 16 s on 16 vCPUs (AMD EPYC)."]}}